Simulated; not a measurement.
{"formula": "Rb3Ac2UTe6", "space_group": "C2/m", "property": "orbital make-up of the electronic states", "method": {"name": "r²SCAN+rVV10, with Löwdin's projections of the states", "program": "our DFT code", "known_error": "In our tests on 61 crystals, our DFT code and VASP agreed within 0.05 eV on a centre and 1 point on a share nine times in ten, but another choice of orbitals often changes a share by 10 to 60% of itself, and typically moves a centre by 0.1 eV, or by 0.3 for an early metal's d and 0.7 for a metal's p."}, "notes": ["Our DFT code projects the states on free atoms' orbitals, made orthogonal by Löwdin's method, and our own script averages over energy, so counts and shares are approximate.", "A shell's centre is the mean energy of the middle 80% of its filled states, over all its element's atoms, and its marks are the means around their 10% and 90% points. Its count includes its share of the bonds, so a formally empty shell has one too.", "Energies are from the valence-band top, and states are counted down to −12 eV, or −17 for Rb 4p, Ac 6d, U 6d, Te 5s and Te 5p. A shell may have gaps between its marks, so its centre is a mean and needn't be a level. Weight in a distant band can pull a mark far out, and the centre too.", "In reality the 5f states of U are much changed by spin–orbit coupling and by correlation, which are left out, so their figures are only a rough guide.", "The shares of the highest filled and the lowest empty state are means over any states that are degenerate with them. Those within 0.3 eV can differ, since a flatter band nearby can outweigh that state.", "The rest of the states lies in shells that aren't named, such as most elements' outer s, or in no orbital, as between the atoms. Most metals' empty p shells aren't projected on, so their neighbours' counts and shares take in part of that weight.", "The d shells of Ac and U are wide enough to take in part of the neighbours' states, so their weight in the filled states can be too high.", "The f shell of Ac is empty in the free atom, so its count is mixed in from other states, and its weight in the filled states depends much on the projection.", "These states are calculated without spin–orbit coupling, which would split Rb 4p and Te 5p.", "The remaining notes are on the crystal's structure and ground state.", "A partly filled 5f shell has several states in r²SCAN, and a calculation can end in one that is up to 0.1 eV per atom above the lowest, with another gap and another ranking of the magnetic orders.", "The ground state's moments on uranium are the spins alone, without the orbital moments that spin–orbit coupling brings. The real moments on uranium, and their order, may be quite different, or they may vanish.", "With moments on an open 5f shell, the gap in r²SCAN+rVV10 was typically one to two thirds of HSE06's in our tests, both without spin–orbit coupling, which may narrow them.", "With spin–orbit coupling a gap in r²SCAN+rVV10 is usually too narrow, so it needn't be nearer the real one than the gap without.", "r²SCAN+rVV10 can choose the wrong magnetic order, or give one to a crystal that really has none."], "caution": "The crystal's structure or ground state is in some doubt; see the notes after the results.", "values": {"filled_shells": {"Rb 4p": {"electrons_per_atom": 6.0, "centre_eV": -12.03, "lower_mark_eV": -12.2, "upper_mark_eV": -11.7}, "Ac 6d": {"electrons_per_atom": 1.8, "centre_eV": null, "lower_mark_eV": null, "upper_mark_eV": -2.2}, "Ac 5f": {"electrons_per_atom": 0.4, "centre_eV": -3.11, "lower_mark_eV": -10.4, "upper_mark_eV": -1.7}, "U 6d": {"electrons_per_atom": 1.9, "centre_eV": null, "lower_mark_eV": null, "upper_mark_eV": -2.3}, "U 5f": {"electrons_per_atom": 3.2, "centre_eV": -0.09, "lower_mark_eV": -1.2, "upper_mark_eV": 0.0}, "Te 5s": {"electrons_per_atom": 1.7, "centre_eV": -10.85, "lower_mark_eV": -11.6, "upper_mark_eV": -10.6}, "Te 5p": {"electrons_per_atom": 4.7, "centre_eV": -2.51, "lower_mark_eV": -3.5, "upper_mark_eV": -1.8}}, "shares_within_0.3_eV_of_the_valence_band_top_percent": {"U 5f": 95, "Te 5p": 3, "Ac 6d": 1, "the rest": 1}, "shares_within_0.3_eV_of_the_conduction_band_bottom_percent": {"Ac 6d": 50, "U 6d": 24, "Te 5p": 7, "U 5f": 2, "Ac 5f": 1, "the rest": 15}, "shares_of_the_highest_filled_state_percent": {"U 5f": 93, "Te 5p": 6, "Ac 5f": 1}, "shares_of_the_lowest_empty_state_percent": {"Ac 6d": 50, "U 6d": 27, "Te 5p": 6, "the rest": 16}, "other_spins_edge_below_the_valence_band_top_eV": 1.44, "other_spins_edge_above_the_conduction_band_bottom_eV": 0.14, "top_and_bottom_have_opposite_spins": false}, "structure": {"cell": {"a": 8.276, "b": 14.336, "c": 8.879, "beta": 108.13}, "sites": [["Rb", "2a", 0, 0, 0], ["Rb", "4g", 0, 0.3305, 0], ["Ac", "4h", 0, 0.1663, 0.5], ["U", "2d", 0, 0.5, 0.5], ["Te", "4i", 0.2492, 0, 0.7144], ["Te", "8j", 0.2324, 0.3386, 0.7134]], "relaxed_in": "r²SCAN+rVV10", "starting_structure": "a calculated one from the Alexandria database"}, "ground_state": {"method": "r²SCAN+rVV10", "program": "our DFT code", "energy_above_hull_meV_per_atom": 4, "magnetic_order": "ferromagnetic", "kind_of_order_is_decided_in_this_method": false}, "notes_on_the_results": {"notes": ["Part of Ac 6d lies far down, among the s bands, which pull its lower mark down to −10.9 eV, and can pull its centre too, which comes out at −3.67 eV, so neither is given as a value.", "Part of U 6d lies far down, among the s bands, which pull its lower mark down to −10.8 eV, and can pull its centre too, which comes out at −3.61 eV, so neither is given as a value.", "The highest energy at which Rb 4p holds most of the states is −11.90 eV, and the next band begins 0.40 eV above that.", "The remaining notes are on the crystal's structure and ground state.", "The magnetic order is undecided, since the lowest states are too close to rank with confidence. The spins lie 8.3 Å or more apart and hardly couple, so they would be paramagnetic at all but the lowest temperatures.", "The gap depends on the order: in r²SCAN+rVV10 and on the same k-points, another state, with opposed spins and no net moment, has a gap that is 0.09 eV wider."]}, "run_times": {"this_property": ["Our DFT code, r²SCAN+rVV10 single point with density of states (12 atoms, 100 k-points, 448-point k-mesh for the density of states, spin-polarised): 11 min on 16 vCPUs (Intel Xeon)."]}}